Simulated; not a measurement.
{"formula": "Ca2ZnSi2O7", "space_group": "P-42_1m", "property": "Bader charges", "method": {"name": "r²SCAN, with Bader's analysis of the density", "program": "our DFT code", "known_error": "In our tests on over 100 crystals, our DFT code's and VASP's mean charges of an element differed by 0.01 e in the median, and by about 0.3 e at most, in perchlorates, where our DFT code's match a calculation with all the electrons."}, "notes": ["Sites are numbered by element in the order of the structure's list, and are given only where an element's atoms differ by 0.05 e or more.", "A Bader charge is not an oxidation state: in a salt it's usually smaller, and in an alloy it also counts how the atoms share the space.", "Our own script averages the atoms' charges, and gives any maximum of the density on a bond between two like atoms of a non-metal or metalloid to those atoms.", "The remaining notes are on the crystal's structure and ground state.", "The gap in r²SCAN is typically 20 to 30% too narrow, by our tests."], "structure": {"cell": {"a": 7.81, "c": 4.991}, "sites": [["Ca", "4e", 0.1679, 0.6679, 0.4964], ["Zn", "2a", 0, 0, 0], ["Si", "4e", 0.359, 0.859, 0.066], ["O", "2c", 0, 0.5, 0.8167], ["O", "4e", 0.3585, 0.8585, 0.7459], ["O", "8f", 0.0824, 0.1852, 0.7797]], "relaxed_in": "r²SCAN", "starting_structure": "a measured one from the Crystallography Open Database"}, "values": {"mean_charges_e": {"Ca": 1.66, "Zn": 1.35, "Si": 3.3, "O": -1.61}, "charges_of_unlike_sites_e": {"O1": -1.71, "O2": -1.64, "O3": -1.57}, "mean_basin_volumes_Å3": {"Ca": 12.4, "Zn": 10.0, "Si": 2.9, "O": 15.9}}, "ground_state": {"method": "r²SCAN", "program": "our DFT code", "energy_above_hull_meV_per_atom": 8, "magnetic_order": "none"}, "run_times": {"this_property": ["Our DFT code, r²SCAN single point with Bader charges (24 atoms, 128 k-points): 26 s on 4 vCPUs (AMD EPYC)."]}}